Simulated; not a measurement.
{"step": "CH3CHC* → CH2CHC* + H*", "face": "HfSi(210)", "about": "Part of a network of reactions for the thermal atomic layer deposition of HfSi on itself. The slab was cut from the crystal at rev-vdW-DF2's lattice (a = 6.878, b = 3.778, c = 5.234 Å), and is 6.0 Å thick, with its lowest 42% of atoms held and Si outermost. In rev-vdW-DF2 it had the lowest surface energy of 39 endings of 9 low-index faces that aren't polar, each in its smallest cell, at chemical potentials midway between those of the film's equilibria with its two neighbouring solids. In rev-vdW-DF2's tests of this slab with Cl, CO and an adatom, a finer k-mesh than the energies' moved an energy of adsorption by up to 0.004 eV (0.2%), a wider cell (where the site was the same) by 0.009 eV (0.5%), and more held layers by 0.07 eV (4.1%), where the percentages are of those energies' mean size.", "method": "Plane-wave PAW DFT in our DFT code. rev-vdW-DF2 made the structures and vibrations, from starts that learned potentials proposed, and r²SCAN+rVV10, optB88-vdW and RPBE are single points on those structures. optB88-vdW is close kin to rev-vdW-DF2, so their agreement shows little, and RPBE has no dispersion, so it binds large fragments too weakly. A star marks what is adsorbed. Each fragment is alone in its cell on a clean face, where a film that grows is crowded and rough. Energies are electronic, with no zero-point energy unless they say so. The slab is Hf24Si24, with its lowest 20 atoms held, in a cell of 1.07 nm² by 22.5 Å, with a dipole correction. Its k-mesh is 2×2 shifted for structures and 3×3 for energies, which are extrapolated from a Gaussian smearing of 0.2 eV. Each energy had a search for lower electronic states. rev-vdW-DF2's also tested for a magnet, and the other methods have spin only where it found one. Wavenumbers are with the slab held still, so by the reduced mass the stretch of a bond to one of its atoms is too low, by up to about half where that atom is much the lighter. Reactants and products are each at their lowest found, and apart, from runs that aren't among those timed here. Atoms count as bonded within 1.22 times the sum of their covalent radii plus 0.1 Å, and hollows of different stacking aren't told apart.", "search": "The learned potential PET-MAD began 18 scans and 40 guesses with the bonds half made, and refined the lowest, which it also tried at 24 other places. Another learned potential climbed from 32 copies of the lowest tops. DFT tried 3 of the lowest paths, and a lower one may exist. Moves between sites and conformers are taken to be faster than the step. One calculator jumped between all these structures, which is the likely cause of any warning on its trajectory's energy.", "known_errors": ["Against 15 barriers of small molecules on Ru, Rh, Ir and NiAl, derived from measurements (three are those of functionals that match molecular beams, one of them RPBE), the mean absolute error was 0.41 eV (46% of the mean size) in rev-vdW-DF2, 0.50 (55%) in r²SCAN+rVV10, 0.35 (39%) in optB88-vdW and 0.16 (18%) in RPBE. On average rev-vdW-DF2 put the 7 from the gas 0.56 eV (77%) too low, the 5 splittings on the surface 0.29 eV (31%) too low and the 3 recombinations 0.28 eV (22%) too high. In rev-vdW-DF2, 29 differences between them of over 0.2 eV (0.87 on average) were 58% off, and 86% had the right sign. So rev-vdW-DF2 missed our pass mark (0.2 eV and 25%, with differences under 50% off and 85% right in sign). RPBE met it. Trends between faces are barely tested. No measured case had a halogen, a precursor or a large ligand, or was on Mo or a silicide.", "A random 162 steps were searched again on PET-MAD alone, about three times as hard and from another seed. In rev-vdW-DF2 its top was over 0.1 eV lower (about 14% of a typical barrier) in 24, and that much higher in 11. Only 10 of the lower ones were converged saddles that lead to the products, and those were at most 0.5 eV lower.", "As a test of the program alone, VASP made r²SCAN+rVV10 single points on the same structures for 1099 steps of smaller fragments without spin. Its barriers differed from our DFT code's by a mean 0.004 eV (0.6% of their mean size), and by at most 0.03."], "outcome": "The top is a saddle that was converged on DFT's forces, with a negative curvature along its mode. DFT relaxations from its two sides gave the structures before and after it. Those could stop at 0.05 eV/Å, so either may be a shelf and no true minimum.", "top_above_the_reactants_eV": {"rev-vdW-DF2": 0.57, "r²SCAN+rVV10": 0.59, "optB88-vdW": 0.64, "RPBE": 0.76, "range": "0.19 eV, 30% of their mean size (0.07 eV without RPBE)"}, "reaction_energy_eV": {"rev-vdW-DF2": 0.1, "r²SCAN+rVV10": 0.11, "optB88-vdW": 0.13, "RPBE": 0.31, "range": "0.21 eV, 129% of their mean size (0.03 eV without RPBE)", "signs": "agree"}, "rates": {"about": "By transition-state theory, at kT/h over the highest in free energy of the top and the two sides, with no tunnelling, diffusion or count of equivalent paths. Where two fragments meet, a constant is per site, and is to be multiplied by both coverages. The adsorbate's atoms vibrate harmonically on a rigid slab, with imaginary modes and those under 50 cm⁻¹ raised to that, which understates the entropy of what is loosely bound.", "°C": [200, 300, 400], "forward": {"rev-vdW-DF2_zero_point_change_to_the_top_eV": -0.14, "rev-vdW-DF2_prefactor_over_the_top_at_300_°C_per_s": "1.4e+12", "log10_rate_constant_per_s": {"rev-vdW-DF2": [7.5, 8.3, 8.9], "r²SCAN+rVV10": [7.3, 8.1, 8.8], "optB88-vdW": [6.7, 7.7, 8.4], "RPBE": [5.5, 6.7, 7.5], "range": [2.0, 1.6, 1.4], "range_without_RPBE": [0.8, 0.6, 0.5]}}, "backward": {"rev-vdW-DF2_zero_point_change_to_the_top_eV": -0.01, "rev-vdW-DF2_prefactor_over_the_top_at_300_°C_per_s": "5.1e+12", "log10_rate_constant_per_s": {"rev-vdW-DF2": [7.8, 8.7, 9.3], "r²SCAN+rVV10": [7.7, 8.6, 9.2], "optB88-vdW": [7.4, 8.3, 9.0], "RPBE": [8.1, 8.9, 9.5], "range": [0.7, 0.6, 0.5], "range_without_RPBE": [0.4, 0.4, 0.3]}}}, "in_rev-vdW-DF2": {"apart": {"CH3CHC*": "C to 2 Hf and 1 Si; C to 1 Hf", "CH2CHC*": "C to 2 Hf and 1 Si; C to 1 Hf (×2)", "H*": "H to 2 Hf"}, "along_the_path": {"before": {"eV_against_the_top_on_the_structures_mesh": -0.49, "parting_C4–H5_Å": 1.14, "bonded": "C to 2 Hf and 1 Si; C to 1 Hf (×2); H to 1 Hf"}, "top": {"eV_against_the_top_on_the_structures_mesh": 0.0, "parting_C4–H5_Å": 1.64, "bonded": "C to 2 Hf and 1 Si; C to 1 Hf (×2); H to 1 Hf and 1 Si"}, "after": {"eV_against_the_top_on_the_structures_mesh": -0.1, "parting_C4–H5_Å": 2.17, "bonded": "C to 2 Hf and 1 Si; C to 1 Hf (×2); H to 1 Hf and 1 Si"}}, "at_the_top": {"bonds_to_the_slab_Å": {"C1–Si(s)": [1.89], "C1–Hf(s)": [2.22, 2.35], "C2–Hf(s)": [2.42], "C4–Hf(s)": [2.49], "H5–Si(s)": [1.88], "H5–Hf(s)": [1.98]}, "own_bonds_Å": {"C1–C2": 1.41, "C2–H3": 1.1, "C2–C4": 1.43, "C4–H6": 1.09, "C4–H7": 1.1}, "bader_charge_e": -1.73, "bader_charges_e": {"C1": -1.31, "C2": -0.11, "H3": 0.03, "C4": -0.19, "H5": -0.24, "H6": 0.05, "H7": 0.04}, "work_function_eV": {"clean": 4.4, "with_it": 4.15}, "d_band_centre_of_the_bonded_atoms_when_clean_eV": 1.42, "largest_move_of_a_slab_atom_Å": 0.16, "wavenumbers_cm-1": "885i 130 237 315 335 423 439 552 612 839 906 985 1013 1134 1238 1371 1409 1442 2987 2993 3084", "structure_Å": "C1 0.00 0.00 0.83; C2 -0.97 -0.31 1.81; H3 -1.02 -1.35 2.16; C4 -2.06 0.54 2.19; H5 -3.35 0.47 1.18; H6 -2.73 0.19 2.98; H7 -1.89 1.63 2.19; Hf(s) 1.01 -1.11 -0.81; Hf(s) -2.04 0.26 -0.29; Si(s) 0.33 1.69 0.04; Si(s) -4.79 0.21 0.00"}}, "run_times": ["a search for a fragment's poses with the learned potential PET-MAD (55 atoms): 284 s on 16 vCPUs (AMD EPYC).", "a search for a step's saddles with the learned potential PET-MAD (55 atoms): 452 s on 16 vCPUs (Intel Xeon).", "rev-vdW-DF2 search for a saddle and its ends in our DFT code, with the learned potential PET-MAD choosing the steps (55 atoms): 805 s on 16 vCPUs (Intel Xeon).", "rev-vdW-DF2 relaxation of a slab in our DFT code (48 atoms): 69 s on 16 vCPUs (Intel Xeon).", "rev-vdW-DF2 single point on a slab in our DFT code, with a search for lower electronic states, 3 runs (48 to 55 atoms): 25 to 248 s each on 16 vCPUs (Intel Xeon).", "r²SCAN+rVV10 single point on a slab in our DFT code, with a search for lower electronic states, 2 runs (48 to 55 atoms): 83 to 90 s each on 16 vCPUs (AMD EPYC).", "optB88-vdW single point on a slab in our DFT code, with a search for lower electronic states, 2 runs (48 to 55 atoms): 48 to 50 s each on 16 vCPUs (AMD EPYC, Intel Xeon).", "RPBE single point on a slab in our DFT code, with a search for lower electronic states, 2 runs (48 to 55 atoms): 24 to 55 s each on 16 vCPUs (AMD EPYC, Intel Xeon).", "searches for saddles and their ends with a learned potential, and not DFT (55 atoms): 20 s on one shared H100.", "rev-vdW-DF2 force constants of an adsorbate by finite differences in our DFT code, 2 runs (55 atoms): 264 to 401 s each on 16 vCPUs (AMD EPYC, Intel Xeon)."]}